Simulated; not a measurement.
{"material": "amorphous Hf₀.₉Sr₀.₁O₁.₉ on 4H-SiC", "family": "amorphous insulators on GaN and silicon carbide", "design": {"channel": "4H-SiC", "host": "Hf", "guest": "Sr", "share": 0.1, "nitrogen": 0}, "what": "one periodic stack of amorphous Hf₀.₉Sr₀.₁O₁.₉ and 4H-SiC(0001), with two interfaces", "formula": "Hf29Sr3C120H24O73Si120", "method": "Quenched from the melt with the learned potential PET-MAD, and partly relaxed in r²SCAN with the channel's inner planes held. The barriers use this stack's line-up, HSE06 edges for the channel, and dielectric-dependent PBE0 edges for the vibrating glass. The channel is two mirrored halves, whose backs are capped with hydrogen and face each other across a gap.", "check_against_measurements": {"summary": "Barriers for holes were compared with 18 photoemission values from three groups, mostly of simple oxides on GaN. A change of insulator within one group's values was 0.63 eV off, against 1.03 eV for predicting no change, but among the metal oxides alone it was hardly better than predicting no change. Barriers for electrons failed the same check (1.6 eV off, no better than no change), and oxynitrides, the interface's own dipole and the other properties are unchecked.", "properties": {"barrier for holes": {"bar": "missed, with an error in a change of 0.63 eV, where 0.5 was allowed and predicting no change gives 1.03", "least_change_taken_as_resolved": "0.65 eV"}}, "failed": {"barrier for electrons": "an error in a change of 1.63 eV, against a bar of 0.50 and 1.60 for predicting no change"}}, "known_limit": "Against 12 measured cases on GaN and SiC, ten of this method's conduction edges were within about 0.8 eV, as often high as low. MgO's was about 3 eV too low, and that of an oxide of Al and Ti 1.5 eV too high. So a change in the barrier for electrons between insulators was no better than predicting none.", "caveats": ["By our own rule, a cell is partly crystallised if its cations' strongest Bragg peak is over half a perfect crystal's. Glassy ones have 0.15 to 0.4 of it, and some lie between.", "The hybrid's gaps of these glasses can miss those of real films by about 2 eV either way. Silica's is 9.9 eV against a measured 8.9 (Afanas'ev and Stesmans, 2000), and MgO's barriers on GaN are 2.3 eV for holes and 0.1 for electrons, against a measured 1.2 and 2.8 (Supardan and colleagues, 2019)."], "against_photoemission": "This very pair wasn't compared. In the check's HfO₂ on 4H-SiC, the insulator's conduction edge over the channel's valence edge is 0.23 eV above one group's measured value, and the barrier for holes is 0.57 eV above one group's measured value. This design may miss by another amount.", "quench_ps": 13.8, "partly_crystallised": false, "strongest_bragg_peak_of_the_cations": 0.489, "barriers_ev": {"electrons": 0.75, "holes": 2.242}, "r2scan_gap_at_one_k_point_ev": 2.818, "largest_force_left_ev_angstrom": 0.09, "structure_from_learned_potential": {"lattice_angstrom": [[9.228, 5.328, 0.0], [-9.228, 5.328, 0.0], [0.0, 0.0, 43.656]], "sites_fractional": [["Si", 0.9942, 0.4959, 0.6253], ["Si", 0.1635, 0.8304, 0.6298], ["Si", 0.9982, 0.0007, 0.6275], ["Si", 0.163, 0.3359, 0.6264], ["Si", 0.3281, 0.6662, 0.629], ["Si", 0.3292, 0.1657, 0.6281], ["Si", 0.4967, 0.5003, 0.6281], ["Si", 0.6635, 0.8358, 0.6286], ["Si", 0.4961, 0.0008, 0.628], ["Si", 0.664, 0.3349, 0.6279], ["Si", 0.829, 0.6676, 0.6274], ["Si", 0.8297, 0.167, 0.6274], ["C", 0.1633, 0.6662, 0.6133], ["C", 0.3284, 0.9987, 0.6145], ["C", 0.1647, 0.1677, 0.6134], ["C", 0.3319, 0.5021, 0.6135], ["C", 0.4965, 0.8334, 0.6144], ["C", 0.4959, 0.3326, 0.6138], ["C", 0.6628, 0.6683, 0.6138], ["C", 0.8305, 0.9997, 0.6135], ["C", 0.6629, 0.1676, 0.6134], ["C", 0.8292, 0.5011, 0.613], ["C", 0.9987, 0.8327, 0.6142], ["C", 0.9959, 0.3309, 0.6122], ["Si", 0.1665, 0.6671, 0.5702], ["Si", 0.3322, 0.9995, 0.5705], ["Si", 0.1664, 0.1668, 0.5701], ["Si", 0.3334, 0.5008, 0.5702], ["Si", 0.4995, 0.8331, 0.5706], ["Si", 0.499, 0.333, 0.5703], ["Si", 0.6658, 0.6671, 0.5702], ["Si", 0.8326, 0.9997, 0.5702], ["Si", 0.6658, 0.1668, 0.5702], ["Si", 0.8324, 0.5003, 0.5698], ["Si", 0.0, 0.8329, 0.5704], ["Si", 0.9992, 0.3325, 0.5695], ["C", 0.1667, 0.5, 0.5558], ["C", 0.3333, 0.8333, 0.5558], ["C", 0.1667, 1.0, 0.5558], ["C", 0.3333, 0.3333, 0.5558], ["C", 0.5, 0.6667, 0.5558], ["C", 0.5, 0.1667, 0.5558], ["C", 0.6667, 0.5, 0.5558], ["C", 0.8333, 0.8333, 0.5558], ["C", 0.6667, 1.0, 0.5558], ["C", 0.8333, 0.3333, 0.5558], ["C", 0.0, 0.6667, 0.5558], ["C", 0.0, 0.1667, 0.5558], ["Si", 0.1667, 0.5, 0.5124], ["Si", 0.3333, 0.8333, 0.5124], ["Si", 0.1667, 1.0, 0.5124], ["Si", 0.3333, 0.3333, 0.5124], ["Si", 0.5, 0.6667, 0.5124], ["Si", 0.5, 0.1667, 0.5124], ["Si", 0.6667, 0.5, 0.5124], ["Si", 0.8333, 0.8333, 0.5124], ["Si", 0.6667, 1.0, 0.5124], ["Si", 0.8333, 0.3333, 0.5124], ["Si", 0.0, 0.6667, 0.5124], ["Si", 0.0, 0.1667, 0.5124], ["C", 0.1667, 0.6667, 0.4979], ["C", 0.3333, 0.0, 0.4979], ["C", 0.1667, 0.1667, 0.4979], ["C", 0.3333, 0.5, 0.4979], ["C", 0.5, 0.8333, 0.4979], ["C", 0.5, 0.3333, 0.4979], ["C", 0.6667, 0.6667, 0.4979], ["C", 0.8333, 0.0, 0.4979], ["C", 0.6667, 0.1667, 0.4979], ["C", 0.8333, 0.5, 0.4979], ["C", 0.0, 0.8333, 0.4979], ["C", 0.0, 0.3333, 0.4979], ["Si", 0.1667, 0.6667, 0.4547], ["Si", 0.3333, 0.0, 0.4547], ["Si", 0.1667, 0.1667, 0.4547], ["Si", 0.3333, 0.5, 0.4547], ["Si", 0.5, 0.8333, 0.4547], ["Si", 0.5, 0.3333, 0.4547], ["Si", 0.6667, 0.6667, 0.4547], ["Si", 0.8333, 0.0, 0.4547], ["Si", 0.6667, 0.1667, 0.4547], ["Si", 0.8333, 0.5, 0.4547], ["Si", 0.0, 0.8333, 0.4547], ["Si", 0.0, 0.3333, 0.4547], ["C", 1.0, 0.5, 0.4404], ["C", 0.1667, 0.8333, 0.4404], ["C", 0.0, 0.0, 0.4404], ["C", 0.1667, 0.3333, 0.4404], ["C", 0.3333, 0.6667, 0.4404], ["C", 0.3333, 0.1667, 0.4404], ["C", 0.5, 0.5, 0.4404], ["C", 0.6667, 0.8333, 0.4404], ["C", 0.5, 1.0, 0.4404], ["C", 0.6667, 0.3333, 0.4404], ["C", 0.8333, 0.6667, 0.4404], ["C", 0.8333, 0.1667, 0.4404], ["Si", 1.0, 0.5, 0.397], ["Si", 0.1667, 0.8333, 0.397], ["Si", 0.0, 0.0, 0.397], ["Si", 0.1667, 0.3333, 0.397], ["Si", 0.3333, 0.6667, 0.397], ["Si", 0.3333, 0.1667, 0.397], ["Si", 0.5, 0.5, 0.397], ["Si", 0.6667, 0.8333, 0.397], ["Si", 0.5, 1.0, 0.397], ["Si", 0.6667, 0.3333, 0.397], ["Si", 0.8333, 0.6667, 0.397], ["Si", 0.8333, 0.1667, 0.397], ["C", 0.1667, 0.6667, 0.3826], ["C", 0.3333, 0.0, 0.3826], ["C", 0.1667, 0.1667, 0.3826], ["C", 0.3333, 0.5, 0.3826], ["C", 0.5, 0.8333, 0.3826], ["C", 0.5, 0.3333, 0.3826], ["C", 0.6667, 0.6667, 0.3826], ["C", 0.8333, 0.0, 0.3826], ["C", 0.6667, 0.1667, 0.3826], ["C", 0.8333, 0.5, 0.3826], ["C", 0.0, 0.8333, 0.3826], ["C", 0.0, 0.3333, 0.3826], ["H", 0.1667, 0.6667, 0.3581], ["H", 0.3333, 0.0, 0.3581], ["H", 0.1667, 0.1667, 0.3581], ["H", 0.3333, 0.5, 0.3581], ["H", 0.5, 0.8333, 0.3581], ["H", 0.5, 0.3333, 0.3581], ["H", 0.6667, 0.6667, 0.3581], ["H", 0.8333, 0.0, 0.3581], ["H", 0.6667, 0.1667, 0.3581], ["H", 0.8333, 0.5, 0.3581], ["H", 0.0, 0.8333, 0.3581], ["H", 0.0, 0.3333, 0.3581], ["Si", 0.0013, 0.5058, 0.999], ["Si", 0.1688, 0.8391, 0.0015], ["Si", 0.0009, 0.0043, 0.9991], ["Si", 0.1691, 0.3371, 0.0005], ["Si", 0.3336, 0.6673, 0.9995], ["Si", 0.3352, 0.1719, 0.9995], ["Si", 0.5014, 0.5066, 0.9984], ["Si", 0.6692, 0.8412, 0.001], ["Si", 0.502, 0.0055, 0.0003], ["Si", 0.6712, 0.3386, 0.9993], ["Si", 0.8363, 0.6686, 0.0], ["Si", 0.8368, 0.1712, 0.9985], ["C", 0.1681, 0.6693, 0.0142], ["C", 0.3357, 0.0059, 0.0148], ["C", 0.1681, 0.1697, 0.0141], ["C", 0.3361, 0.5035, 0.0144], ["C", 0.4991, 0.8359, 0.0138], ["C", 0.5029, 0.3396, 0.0129], ["C", 0.6684, 0.6704, 0.0136], ["C", 0.836, 0.0058, 0.0145], ["C", 0.6704, 0.1712, 0.0138], ["C", 0.836, 0.5034, 0.0145], ["C", 1.0, 0.837, 0.0141], ["C", 0.0018, 0.3386, 0.0133], ["Si", 0.1668, 0.6666, 0.0576], ["Si", 0.3338, 0.0012, 0.0578], ["Si", 0.1668, 0.1668, 0.0575], ["Si", 0.3341, 0.5007, 0.0576], ["Si", 0.4995, 0.8337, 0.0575], ["Si", 0.5005, 0.3347, 0.0571], ["Si", 0.6668, 0.6669, 0.0574], ["Si", 0.834, 0.0013, 0.0576], ["Si", 0.6676, 0.1675, 0.0573], ["Si", 0.834, 0.5005, 0.0577], ["Si", 0.9996, 0.834, 0.0575], ["Si", 0.0, 0.3343, 0.0572], ["C", 0.1667, 0.5, 0.072], ["C", 0.3333, 0.8333, 0.072], ["C", 0.1667, 1.0, 0.072], ["C", 0.3333, 0.3333, 0.072], ["C", 0.5, 0.6667, 0.072], ["C", 0.5, 0.1667, 0.072], ["C", 0.6667, 0.5, 0.072], ["C", 0.8333, 0.8333, 0.072], ["C", 0.6667, 1.0, 0.072], ["C", 0.8333, 0.3333, 0.072], ["C", 0.0, 0.6667, 0.072], ["C", 0.0, 0.1667, 0.072], ["Si", 0.1667, 0.5, 0.1153], ["Si", 0.3333, 0.8333, 0.1153], ["Si", 0.1667, 1.0, 0.1153], ["Si", 0.3333, 0.3333, 0.1153], ["Si", 0.5, 0.6667, 0.1153], ["Si", 0.5, 0.1667, 0.1153], ["Si", 0.6667, 0.5, 0.1153], ["Si", 0.8333, 0.8333, 0.1153], ["Si", 0.6667, 1.0, 0.1153], ["Si", 0.8333, 0.3333, 0.1153], ["Si", 0.0, 0.6667, 0.1153], ["Si", 0.0, 0.1667, 0.1153], ["C", 0.1667, 0.6667, 0.1298], ["C", 0.3333, 0.0, 0.1298], ["C", 0.1667, 0.1667, 0.1298], ["C", 0.3333, 0.5, 0.1298], ["C", 0.5, 0.8333, 0.1298], ["C", 0.5, 0.3333, 0.1298], ["C", 0.6667, 0.6667, 0.1298], ["C", 0.8333, 0.0, 0.1298], ["C", 0.6667, 0.1667, 0.1298], ["C", 0.8333, 0.5, 0.1298], ["C", 0.0, 0.8333, 0.1298], ["C", 0.0, 0.3333, 0.1298], ["Si", 0.1667, 0.6667, 0.173], ["Si", 0.3333, 0.0, 0.173], ["Si", 0.1667, 0.1667, 0.173], ["Si", 0.3333, 0.5, 0.173], ["Si", 0.5, 0.8333, 0.173], ["Si", 0.5, 0.3333, 0.173], ["Si", 0.6667, 0.6667, 0.173], ["Si", 0.8333, 0.0, 0.173], ["Si", 0.6667, 0.1667, 0.173], ["Si", 0.8333, 0.5, 0.173], ["Si", 0.0, 0.8333, 0.173], ["Si", 0.0, 0.3333, 0.173], ["C", 1.0, 0.5, 0.1873], ["C", 0.1667, 0.8333, 0.1873], ["C", 0.0, 0.0, 0.1873], ["C", 0.1667, 0.3333, 0.1873], ["C", 0.3333, 0.6667, 0.1873], ["C", 0.3333, 0.1667, 0.1873], ["C", 0.5, 0.5, 0.1873], ["C", 0.6667, 0.8333, 0.1873], ["C", 0.5, 1.0, 0.1873], ["C", 0.6667, 0.3333, 0.1873], ["C", 0.8333, 0.6667, 0.1873], ["C", 0.8333, 0.1667, 0.1873], ["Si", 1.0, 0.5, 0.2307], ["Si", 0.1667, 0.8333, 0.2307], ["Si", 0.0, 0.0, 0.2307], ["Si", 0.1667, 0.3333, 0.2307], ["Si", 0.3333, 0.6667, 0.2307], ["Si", 0.3333, 0.1667, 0.2307], ["Si", 0.5, 0.5, 0.2307], ["Si", 0.6667, 0.8333, 0.2307], ["Si", 0.5, 1.0, 0.2307], ["Si", 0.6667, 0.3333, 0.2307], ["Si", 0.8333, 0.6667, 0.2307], ["Si", 0.8333, 0.1667, 0.2307], ["C", 0.1667, 0.6667, 0.2451], ["C", 0.3333, 0.0, 0.2451], ["C", 0.1667, 0.1667, 0.2451], ["C", 0.3333, 0.5, 0.2451], ["C", 0.5, 0.8333, 0.2451], ["C", 0.5, 0.3333, 0.2451], ["C", 0.6667, 0.6667, 0.2451], ["C", 0.8333, 0.0, 0.2451], ["C", 0.6667, 0.1667, 0.2451], ["C", 0.8333, 0.5, 0.2451], ["C", 0.0, 0.8333, 0.2451], ["C", 0.0, 0.3333, 0.2451], ["H", 0.1667, 0.6667, 0.2697], ["H", 0.3333, 0.0, 0.2697], ["H", 0.1667, 0.1667, 0.2697], ["H", 0.3333, 0.5, 0.2697], ["H", 0.5, 0.8333, 0.2697], ["H", 0.5, 0.3333, 0.2697], ["H", 0.6667, 0.6667, 0.2697], ["H", 0.8333, 0.0, 0.2697], ["H", 0.6667, 0.1667, 0.2697], ["H", 0.8333, 0.5, 0.2697], ["H", 0.0, 0.8333, 0.2697], ["H", 0.0, 0.3333, 0.2697], ["O", 0.9951, 0.9935, 0.6648], ["O", 0.837, 0.8883, 0.9103], ["O", 0.6024, 0.2391, 0.9078], ["Hf", 0.1191, 0.6258, 0.6901], ["O", 0.0161, 0.0863, 0.8497], ["O", 0.2193, 0.942, 0.8299], ["Hf", 0.3891, 0.1231, 0.8093], ["O", 0.8303, 0.2713, 0.8337], ["O", 0.5459, 0.9624, 0.8797], ["Hf", 0.9363, 0.1039, 0.9298], ["O", 0.7852, 0.9814, 0.7194], ["Hf", 0.6919, 0.7408, 0.8083], ["O", 0.7362, 0.107, 0.7766], ["O", 0.3097, 0.4252, 0.7672], ["Hf", 0.9549, 0.0841, 0.7497], ["O", 0.9708, 0.8948, 0.7323], ["O", 0.1379, 0.1787, 0.7241], ["O", 0.938, 0.2756, 0.7361], ["O", 0.8164, 0.1613, 0.6645], ["Hf", 0.9125, 0.6974, 0.7511], ["O", 0.8693, 0.946, 0.7881], ["O", 0.6678, 0.8469, 0.6673], ["O", 0.685, 0.3475, 0.9621], ["O", 0.0245, 0.6478, 0.905], ["O", 0.4968, 0.6268, 0.8406], ["O", 0.1715, 0.8398, 0.9645], ["Hf", 0.8914, 0.1141, 0.8192], ["O", 0.4994, 0.526, 0.9595], ["Hf", 0.2108, 0.2236, 0.869], ["O", 0.7092, 0.6764, 0.7194], ["O", 0.3157, 0.8967, 0.9138], ["O", 0.7007, 0.9329, 0.8318], ["O", 0.5451, 0.5172, 0.7966], ["O", 0.4969, 0.4957, 0.6661], ["O", 0.6217, 0.2973, 0.7898], ["O", 0.1772, 0.4075, 0.8496], ["Hf", 0.5491, 0.9266, 0.7687], ["O", 0.1774, 0.3419, 0.9632], ["Hf", 0.2706, 0.2878, 0.6918], ["Hf", 0.0871, 0.52, 0.8699], ["O", 0.85, 0.1742, 0.9608], ["O", 0.6664, 0.3516, 0.6652], ["O", 0.988, 0.4822, 0.6624], ["O", 0.3194, 0.6504, 0.9614], ["O", 0.8854, 0.3806, 0.8924], ["O", 0.6996, 0.4438, 0.7399], ["O", 0.5592, 0.6873, 0.9025], ["Sr", 0.4603, 0.6565, 0.7116], ["O", 0.3643, 0.1667, 0.7654], ["O", 0.4952, 0.0021, 0.6656], ["Hf", 0.6996, 0.1947, 0.8732], ["O", 0.8178, 0.6454, 0.7944], ["O", 0.8292, 0.6568, 0.9621], ["O", 0.3312, 0.2757, 0.8271], ["Hf", 0.3528, 0.9434, 0.8684], ["O", 0.3133, 0.6621, 0.6665], ["Hf", 0.6613, 0.0432, 0.6936], ["Hf", 0.7652, 0.2889, 0.7533], ["O", 0.9318, 0.4574, 0.7771], ["O", 0.3434, 0.1766, 0.9617], ["O", 0.1984, 0.5569, 0.7243], ["Sr", 0.9959, 0.8327, 0.874], ["O", 0.4573, 0.3977, 0.717], ["O", 0.3203, 0.1634, 0.6667], ["O", 0.7566, 0.7402, 0.8545], ["Hf", 0.587, 0.5363, 0.8718], ["O", 0.1664, 0.3432, 0.6638], ["O", 0.105, 0.7704, 0.7694], ["O", 0.9527, 0.6155, 0.7142], ["O", 0.2177, 0.5569, 0.9074], ["O", 0.2666, 0.0768, 0.8847], ["Hf", 0.1153, 0.4331, 0.7615], ["O", 0.5605, 0.7567, 0.7765], ["O", 0.9983, 0.0118, 0.9618], ["O", 0.8129, 0.6707, 0.6655], ["Hf", 0.8232, 0.4662, 0.9279], ["O", 0.1656, 0.8181, 0.668], ["Hf", 0.6965, 0.7089, 0.9377], ["Hf", 0.3081, 0.458, 0.9297], ["O", 0.0389, 0.2347, 0.7863], ["O", 0.2521, 0.7342, 0.8555], ["Hf", 0.1845, 0.7038, 0.9358], ["Hf", 0.8016, 0.4551, 0.8161], ["Sr", 0.3342, 0.0124, 0.712], ["O", 0.6739, 0.8466, 0.9637], ["O", 0.3926, 0.3981, 0.8926], ["Hf", 0.186, 0.747, 0.8081], ["O", 0.3933, 0.9269, 0.7929], ["O", 0.7228, 0.5633, 0.908], ["O", 0.2264, 0.5835, 0.7972], ["O", 0.6755, 0.4307, 0.8512], ["Hf", 0.4967, 0.3793, 0.7622], ["Hf", 0.4319, 0.1017, 0.9333], ["Hf", 0.6671, 0.4928, 0.6951], ["O", 0.6242, 0.1706, 0.7205], ["Hf", 0.6797, 0.8783, 0.8773], ["O", 0.1219, 0.249, 0.9088], ["Hf", 0.844, 0.854, 0.6937], ["Hf", 0.3387, 0.4769, 0.8138], ["O", 0.0002, 0.5973, 0.8354], ["O", 0.5088, 0.1259, 0.8449], ["O", 0.8067, 0.0939, 0.8908], ["O", 0.482, 0.8889, 0.7254], ["O", 0.0001, 0.5224, 0.9604], ["O", 0.5035, 0.018, 0.963]]}, "structure_after_r2scan": {"lattice_angstrom": [[9.228, 5.328, 0.0], [-9.228, 5.328, 0.0], [0.0, 0.0, 43.656]], "sites_fractional": [["Si", 0.9943, 0.4937, 0.6261], ["Si", 0.1644, 0.8265, 0.6301], ["Si", 0.9976, 0.9971, 0.6277], ["Si", 0.1626, 0.3326, 0.6265], ["Si", 0.3301, 0.6633, 0.6286], ["Si", 0.3283, 0.1632, 0.6285], ["Si", 0.4966, 0.497, 0.628], ["Si", 0.6639, 0.8321, 0.6284], ["Si", 0.496, 0.9987, 0.6279], ["Si", 0.6637, 0.3306, 0.6277], ["Si", 0.8296, 0.6637, 0.6274], ["Si", 0.8289, 0.1635, 0.6277], ["C", 0.1638, 0.6629, 0.6135], ["C", 0.3283, 0.9965, 0.6148], ["C", 0.1637, 0.1646, 0.6136], ["C", 0.332, 0.4988, 0.6134], ["C", 0.4975, 0.8316, 0.6143], ["C", 0.4958, 0.3297, 0.6139], ["C", 0.6634, 0.6652, 0.6139], ["C", 0.8307, 0.9972, 0.6136], ["C", 0.6631, 0.1646, 0.6133], ["C", 0.8295, 0.498, 0.6131], ["C", 0.9991, 0.8298, 0.6144], ["C", 0.9952, 0.3286, 0.6127], ["Si", 0.1663, 0.6664, 0.5703], ["Si", 0.3321, 0.9992, 0.5707], ["Si", 0.1663, 0.1662, 0.5702], ["Si", 0.3334, 0.5001, 0.5702], ["Si", 0.4997, 0.8329, 0.5705], ["Si", 0.4989, 0.3323, 0.5704], ["Si", 0.6659, 0.6666, 0.5703], ["Si", 0.8327, 0.9994, 0.5703], ["Si", 0.666, 0.1664, 0.5702], ["Si", 0.8326, 0.4998, 0.5699], ["Si", 0.0002, 0.8324, 0.5706], ["Si", 0.9989, 0.3321, 0.5697], ["C", 0.1667, 0.5, 0.5558], ["C", 0.3333, 0.8333, 0.5558], ["C", 0.1667, 1.0, 0.5558], ["C", 0.3333, 0.3333, 0.5558], ["C", 0.5, 0.6667, 0.5558], ["C", 0.5, 0.1667, 0.5558], ["C", 0.6667, 0.5, 0.5558], ["C", 0.8333, 0.8333, 0.5558], ["C", 0.6667, 1.0, 0.5558], ["C", 0.8333, 0.3333, 0.5558], ["C", 0.0, 0.6667, 0.5558], ["C", 0.0, 0.1667, 0.5558], ["Si", 0.1667, 0.5, 0.5124], ["Si", 0.3333, 0.8333, 0.5124], ["Si", 0.1667, 1.0, 0.5124], ["Si", 0.3333, 0.3333, 0.5124], ["Si", 0.5, 0.6667, 0.5124], ["Si", 0.5, 0.1667, 0.5124], ["Si", 0.6667, 0.5, 0.5124], ["Si", 0.8333, 0.8333, 0.5124], ["Si", 0.6667, 1.0, 0.5124], ["Si", 0.8333, 0.3333, 0.5124], ["Si", 0.0, 0.6667, 0.5124], ["Si", 0.0, 0.1667, 0.5124], ["C", 0.1667, 0.6667, 0.4979], ["C", 0.3333, 0.0, 0.4979], ["C", 0.1667, 0.1667, 0.4979], ["C", 0.3333, 0.5, 0.4979], ["C", 0.5, 0.8333, 0.4979], ["C", 0.5, 0.3333, 0.4979], ["C", 0.6667, 0.6667, 0.4979], ["C", 0.8333, 0.0, 0.4979], ["C", 0.6667, 0.1667, 0.4979], ["C", 0.8333, 0.5, 0.4979], ["C", 0.0, 0.8333, 0.4979], ["C", 0.0, 0.3333, 0.4979], ["Si", 0.1667, 0.6667, 0.4547], ["Si", 0.3333, 0.0, 0.4547], ["Si", 0.1667, 0.1667, 0.4547], ["Si", 0.3333, 0.5, 0.4547], ["Si", 0.5, 0.8333, 0.4547], ["Si", 0.5, 0.3333, 0.4547], ["Si", 0.6667, 0.6667, 0.4547], ["Si", 0.8333, 0.0, 0.4547], ["Si", 0.6667, 0.1667, 0.4547], ["Si", 0.8333, 0.5, 0.4547], ["Si", 0.0, 0.8333, 0.4547], ["Si", 0.0, 0.3333, 0.4547], ["C", 1.0, 0.5, 0.4404], ["C", 0.1667, 0.8333, 0.4404], ["C", 0.0, 0.0, 0.4404], ["C", 0.1667, 0.3333, 0.4404], ["C", 0.3333, 0.6667, 0.4404], ["C", 0.3333, 0.1667, 0.4404], ["C", 0.5, 0.5, 0.4404], ["C", 0.6667, 0.8333, 0.4404], ["C", 0.5, 1.0, 0.4404], ["C", 0.6667, 0.3333, 0.4404], ["C", 0.8333, 0.6667, 0.4404], ["C", 0.8333, 0.1667, 0.4404], ["Si", 1.0, 0.5, 0.397], ["Si", 0.1667, 0.8333, 0.397], ["Si", 0.0, 0.0, 0.397], ["Si", 0.1667, 0.3333, 0.397], ["Si", 0.3333, 0.6667, 0.397], ["Si", 0.3333, 0.1667, 0.397], ["Si", 0.5, 0.5, 0.397], ["Si", 0.6667, 0.8333, 0.397], ["Si", 0.5, 1.0, 0.397], ["Si", 0.6667, 0.3333, 0.397], ["Si", 0.8333, 0.6667, 0.397], ["Si", 0.8333, 0.1667, 0.397], ["C", 0.1667, 0.6667, 0.3826], ["C", 0.3333, 0.0, 0.3826], ["C", 0.1667, 0.1667, 0.3826], ["C", 0.3333, 0.5, 0.3826], ["C", 0.5, 0.8333, 0.3826], ["C", 0.5, 0.3333, 0.3826], ["C", 0.6667, 0.6667, 0.3826], ["C", 0.8333, 0.0, 0.3826], ["C", 0.6667, 0.1667, 0.3826], ["C", 0.8333, 0.5, 0.3826], ["C", 0.0, 0.8333, 0.3826], ["C", 0.0, 0.3333, 0.3826], ["H", 0.1667, 0.6667, 0.3581], ["H", 0.3333, 0.0, 0.3581], ["H", 0.1667, 0.1667, 0.3581], ["H", 0.3333, 0.5, 0.3581], ["H", 0.5, 0.8333, 0.3581], ["H", 0.5, 0.3333, 0.3581], ["H", 0.6667, 0.6667, 0.3581], ["H", 0.8333, 0.0, 0.3581], ["H", 0.6667, 0.1667, 0.3581], ["H", 0.8333, 0.5, 0.3581], ["H", 0.0, 0.8333, 0.3581], ["H", 0.0, 0.3333, 0.3581], ["Si", 0.0022, 0.5035, 0.9994], ["Si", 0.1696, 0.837, 0.001], ["Si", 0.0024, 0.0022, 0.9998], ["Si", 0.1696, 0.335, 0.0006], ["Si", 0.3349, 0.6652, 0.9998], ["Si", 0.336, 0.1698, 0.9993], ["Si", 0.5022, 0.504, 0.9988], ["Si", 0.6703, 0.8388, 0.0006], ["Si", 0.5021, 0.0041, 0.9998], ["Si", 0.6726, 0.3369, 0.9994], ["Si", 0.8376, 0.6668, 0.0005], ["Si", 0.8376, 0.1685, 0.9985], ["C", 0.1693, 0.668, 0.0142], ["C", 0.3359, 0.0039, 0.0146], ["C", 0.1694, 0.1683, 0.0142], ["C", 0.3366, 0.5012, 0.0145], ["C", 0.5007, 0.835, 0.0135], ["C", 0.5038, 0.3373, 0.0129], ["C", 0.6693, 0.6687, 0.0138], ["C", 0.8365, 0.0035, 0.0145], ["C", 0.6709, 0.169, 0.0135], ["C", 0.8369, 0.5017, 0.0148], ["C", 0.0017, 0.8352, 0.0143], ["C", 0.0024, 0.3364, 0.0134], ["Si", 0.1669, 0.6664, 0.0575], ["Si", 0.3337, 0.0009, 0.0576], ["Si", 0.1671, 0.1666, 0.0575], ["Si", 0.3341, 0.5001, 0.0576], ["Si", 0.4997, 0.8336, 0.0573], ["Si", 0.5006, 0.3342, 0.057], ["Si", 0.6669, 0.6666, 0.0574], ["Si", 0.8339, 0.0009, 0.0575], ["Si", 0.6677, 0.167, 0.0571], ["Si", 0.8341, 0.5001, 0.0577], ["Si", 0.0, 0.8337, 0.0576], ["Si", 1.0, 0.3338, 0.0572], ["C", 0.1667, 0.5, 0.072], ["C", 0.3333, 0.8333, 0.072], ["C", 0.1667, 1.0, 0.072], ["C", 0.3333, 0.3333, 0.072], ["C", 0.5, 0.6667, 0.072], ["C", 0.5, 0.1667, 0.072], ["C", 0.6667, 0.5, 0.072], ["C", 0.8333, 0.8333, 0.072], ["C", 0.6667, 1.0, 0.072], ["C", 0.8333, 0.3333, 0.072], ["C", 0.0, 0.6667, 0.072], ["C", 0.0, 0.1667, 0.072], ["Si", 0.1667, 0.5, 0.1153], ["Si", 0.3333, 0.8333, 0.1153], ["Si", 0.1667, 1.0, 0.1153], ["Si", 0.3333, 0.3333, 0.1153], ["Si", 0.5, 0.6667, 0.1153], ["Si", 0.5, 0.1667, 0.1153], ["Si", 0.6667, 0.5, 0.1153], ["Si", 0.8333, 0.8333, 0.1153], ["Si", 0.6667, 1.0, 0.1153], ["Si", 0.8333, 0.3333, 0.1153], ["Si", 0.0, 0.6667, 0.1153], ["Si", 0.0, 0.1667, 0.1153], ["C", 0.1667, 0.6667, 0.1298], ["C", 0.3333, 0.0, 0.1298], ["C", 0.1667, 0.1667, 0.1298], ["C", 0.3333, 0.5, 0.1298], ["C", 0.5, 0.8333, 0.1298], ["C", 0.5, 0.3333, 0.1298], ["C", 0.6667, 0.6667, 0.1298], ["C", 0.8333, 0.0, 0.1298], ["C", 0.6667, 0.1667, 0.1298], ["C", 0.8333, 0.5, 0.1298], ["C", 0.0, 0.8333, 0.1298], ["C", 0.0, 0.3333, 0.1298], ["Si", 0.1667, 0.6667, 0.173], ["Si", 0.3333, 0.0, 0.173], ["Si", 0.1667, 0.1667, 0.173], ["Si", 0.3333, 0.5, 0.173], ["Si", 0.5, 0.8333, 0.173], ["Si", 0.5, 0.3333, 0.173], ["Si", 0.6667, 0.6667, 0.173], ["Si", 0.8333, 0.0, 0.173], ["Si", 0.6667, 0.1667, 0.173], ["Si", 0.8333, 0.5, 0.173], ["Si", 0.0, 0.8333, 0.173], ["Si", 0.0, 0.3333, 0.173], ["C", 1.0, 0.5, 0.1873], ["C", 0.1667, 0.8333, 0.1873], ["C", 0.0, 0.0, 0.1873], ["C", 0.1667, 0.3333, 0.1873], ["C", 0.3333, 0.6667, 0.1873], ["C", 0.3333, 0.1667, 0.1873], ["C", 0.5, 0.5, 0.1873], ["C", 0.6667, 0.8333, 0.1873], ["C", 0.5, 1.0, 0.1873], ["C", 0.6667, 0.3333, 0.1873], ["C", 0.8333, 0.6667, 0.1873], ["C", 0.8333, 0.1667, 0.1873], ["Si", 1.0, 0.5, 0.2307], ["Si", 0.1667, 0.8333, 0.2307], ["Si", 0.0, 0.0, 0.2307], ["Si", 0.1667, 0.3333, 0.2307], ["Si", 0.3333, 0.6667, 0.2307], ["Si", 0.3333, 0.1667, 0.2307], ["Si", 0.5, 0.5, 0.2307], ["Si", 0.6667, 0.8333, 0.2307], ["Si", 0.5, 1.0, 0.2307], ["Si", 0.6667, 0.3333, 0.2307], ["Si", 0.8333, 0.6667, 0.2307], ["Si", 0.8333, 0.1667, 0.2307], ["C", 0.1667, 0.6667, 0.2451], ["C", 0.3333, 0.0, 0.2451], ["C", 0.1667, 0.1667, 0.2451], ["C", 0.3333, 0.5, 0.2451], ["C", 0.5, 0.8333, 0.2451], ["C", 0.5, 0.3333, 0.2451], ["C", 0.6667, 0.6667, 0.2451], ["C", 0.8333, 0.0, 0.2451], ["C", 0.6667, 0.1667, 0.2451], ["C", 0.8333, 0.5, 0.2451], ["C", 0.0, 0.8333, 0.2451], ["C", 0.0, 0.3333, 0.2451], ["H", 0.1667, 0.6667, 0.2697], ["H", 0.3333, 0.0, 0.2697], ["H", 0.1667, 0.1667, 0.2697], ["H", 0.3333, 0.5, 0.2697], ["H", 0.5, 0.8333, 0.2697], ["H", 0.5, 0.3333, 0.2697], ["H", 0.6667, 0.6667, 0.2697], ["H", 0.8333, 0.0, 0.2697], ["H", 0.6667, 0.1667, 0.2697], ["H", 0.8333, 0.5, 0.2697], ["H", 0.0, 0.8333, 0.2697], ["H", 0.0, 0.3333, 0.2697], ["O", 0.9924, 0.9869, 0.6651], ["O", 0.848, 0.8816, 0.911], ["O", 0.6094, 0.2284, 0.9082], ["Hf", 0.1345, 0.6162, 0.6902], ["O", 0.0295, 0.0758, 0.8503], ["O", 0.2359, 0.9332, 0.8318], ["Hf", 0.4006, 0.1118, 0.8102], ["O", 0.8439, 0.2619, 0.8345], ["O", 0.5608, 0.9533, 0.8795], ["Hf", 0.9432, 0.0995, 0.9306], ["O", 0.7783, 0.9602, 0.7204], ["Hf", 0.6986, 0.7312, 0.8076], ["O", 0.7551, 0.0941, 0.7776], ["O", 0.3176, 0.4092, 0.7677], ["Hf", 0.9523, 0.0695, 0.7505], ["O", 0.9839, 0.8949, 0.731], ["O", 0.1388, 0.1754, 0.7252], ["O", 0.9424, 0.2628, 0.736], ["O", 0.8123, 0.1525, 0.665], ["Hf", 0.9361, 0.7078, 0.7529], ["O", 0.8827, 0.9299, 0.7882], ["O", 0.6685, 0.8387, 0.6675], ["O", 0.6893, 0.3468, 0.9622], ["O", 0.0309, 0.6385, 0.9048], ["O", 0.5054, 0.6126, 0.8398], ["O", 0.1731, 0.8347, 0.9639], ["Hf", 0.9023, 0.1049, 0.8198], ["O", 0.5017, 0.5207, 0.9599], ["Hf", 0.2229, 0.2146, 0.8701], ["O", 0.7244, 0.6629, 0.7206], ["O", 0.3256, 0.885, 0.9138], ["O", 0.7164, 0.9227, 0.8321], ["O", 0.5548, 0.5098, 0.7949], ["O", 0.4971, 0.4919, 0.6661], ["O", 0.636, 0.2895, 0.7899], ["O", 0.1873, 0.3965, 0.8501], ["Hf", 0.5586, 0.9271, 0.7645], ["O", 0.1765, 0.3367, 0.9632], ["Hf", 0.266, 0.2851, 0.6926], ["Hf", 0.0948, 0.5075, 0.8705], ["O", 0.8526, 0.1691, 0.9608], ["O", 0.6647, 0.34, 0.6651], ["O", 0.9875, 0.4831, 0.6634], ["O", 0.322, 0.6455, 0.9619], ["O", 0.895, 0.3712, 0.8934], ["O", 0.6933, 0.4068, 0.7354], ["O", 0.5699, 0.6807, 0.9017], ["Sr", 0.469, 0.6451, 0.7129], ["O", 0.3747, 0.1545, 0.7661], ["O", 0.4961, 0.0008, 0.6656], ["Hf", 0.7102, 0.1876, 0.8739], ["O", 0.8252, 0.6317, 0.7939], ["O", 0.8331, 0.6543, 0.9626], ["O", 0.3452, 0.2663, 0.8284], ["Hf", 0.3679, 0.931, 0.8692], ["O", 0.3221, 0.6585, 0.666], ["Hf", 0.6572, 0.0209, 0.6925], ["Hf", 0.7746, 0.2771, 0.754], ["O", 0.9428, 0.4441, 0.7776], ["O", 0.3441, 0.1746, 0.9614], ["O", 0.2063, 0.5216, 0.7215], ["Sr", 0.0053, 0.822, 0.8737], ["O", 0.4563, 0.3893, 0.7172], ["O", 0.3175, 0.1621, 0.6672], ["O", 0.7655, 0.7285, 0.8542], ["Hf", 0.5973, 0.5268, 0.8718], ["O", 0.1633, 0.3376, 0.6638], ["O", 0.1194, 0.7798, 0.7739], ["O", 0.9978, 0.6287, 0.7197], ["O", 0.2227, 0.5465, 0.908], ["O", 0.2861, 0.0746, 0.8876], ["Hf", 0.1244, 0.4156, 0.7609], ["O", 0.5769, 0.7621, 0.7753], ["O", 0.0015, 0.0074, 0.9626], ["O", 0.8146, 0.6616, 0.6657], ["Hf", 0.8294, 0.458, 0.9283], ["O", 0.1689, 0.8102, 0.6681], ["Hf", 0.7018, 0.7029, 0.9379], ["Hf", 0.3127, 0.4476, 0.9302], ["O", 0.0484, 0.2217, 0.7865], ["O", 0.2671, 0.7222, 0.8559], ["Hf", 0.1898, 0.697, 0.9362], ["Hf", 0.8155, 0.4482, 0.816], ["Sr", 0.328, 0.9974, 0.7109], ["O", 0.6771, 0.841, 0.9633], ["O", 0.4031, 0.3907, 0.8934], ["Hf", 0.2063, 0.738, 0.8093], ["O", 0.4105, 0.9186, 0.7933], ["O", 0.7291, 0.5552, 0.9085], ["O", 0.2356, 0.5703, 0.7963], ["O", 0.6902, 0.4232, 0.8515], ["Hf", 0.5047, 0.3658, 0.7616], ["Hf", 0.4273, 0.0975, 0.9319], ["Hf", 0.6595, 0.4798, 0.694], ["O", 0.62, 0.1208, 0.7273], ["Hf", 0.6958, 0.8716, 0.8775], ["O", 0.132, 0.2401, 0.9093], ["Hf", 0.8476, 0.8424, 0.694], ["Hf", 0.3464, 0.4623, 0.8138], ["O", 0.0147, 0.5884, 0.8354], ["O", 0.5217, 0.1181, 0.8455], ["O", 0.8198, 0.0882, 0.8911], ["O", 0.4621, 0.8571, 0.7233], ["O", 0.0028, 0.5178, 0.9608], ["O", 0.499, 0.0159, 0.9626]]}, "definitions": "The barrier for holes is the channel's valence edge less the insulator's, and that for electrons is the insulator's conduction edge less the channel's. By our own rule, the glass's valence edge passes over one filled level for every 20 anions, which in oxides usually puts it 0.2 to 0.7 eV under the highest, and with nitrogen can put it further. Its conduction edge passes over up to as many empty levels that are spread over fewer than ten atoms.", "run_times": ["r²SCAN and HSE06 on the channel's crystal (8 atoms): 8 s on 16 vCPUs (Intel Xeon).", "melt, quench and vibrations of the glass with PET-MAD, 6 runs (99 atoms): 795 to 2,281 s each on 4 vCPUs (AMD EPYC, Intel Xeon).", "r²SCAN relaxation of the glass in the DFT code, 6 runs (99 atoms): 167 to 501 s each on 16 vCPUs (AMD EPYC, Intel Xeon).", "levels of the glass in the DFT code, once with HSE06 and twice with dielectric-dependent PBE0, 6 runs (99 atoms): 521 to 1,054 s each on 16 vCPUs (AMD EPYC).", "melt and quench of the insulator on the channel with PET-MAD, 10 runs (273 atoms): 629 to 1,533 s each on 16 vCPUs (AMD EPYC, Intel Xeon).", "r²SCAN relaxation of the stack in the DFT code, 10 runs (369 atoms): 225 to 773 s each on 16 vCPUs (AMD EPYC)."]}